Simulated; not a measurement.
{"material": "CuPd(110) on Mo₂N(001) (anti-anatase structure)", "family": "metal films on conducting carbides and nitrides", "design": {"metal": "CuPd(110)", "substrate": "Mo2N(001)"}, "interface": "CuPd(110) on Mo₂N(001) (anti-anatase structure)", "metal_structure": "caesium chloride", "model": "A clean film on a clean face, at 0 K. It is strained to a common cell with at least six of its atoms to a layer, and never to a smaller one or a multiple of that, even where the two lattices match, so it usually meets the face at many different sites. The work of adhesion is the work to part them, or twice the metal's surface energy if that is less. The contact angle follows from it by the Young–Dupré equation.", "method": "r²SCAN+rVV10 with PAW at 450 eV, in the DFT code. The learned potential PET-MAD searched for the face's reconstruction and the film's placing, and DFT relaxed the lowest that it found, with the ceramic's lower half held and the film's outer layers rigid. There is no dipole correction. Each material's crystal and surface energy, and an insulator's band edges, were calculated once beforehand, and aren't among this design's timed runs.", "check_against_measurements": {"summary": "The work of adhesion was compared with published wetting, mostly read at second hand (Samsonov 1980, Xiao 1996, Nicholas 1998, Frage 2002, and others). Nearly all is of liquid drops, whose works were divided by 0.78, the median ratio of the liquids' measured tensions to the calculated surface energies. Only six pairs on these crystals were scored, too few for a verdict. Changes between Ag, Cu, Co and Ni on TiN were 0.89 J/m² off, against 1.68 for predicting none. The one change of substrate was 2.7 J/m² off, against a single doubtful angle for Co on ZrN, so the least change is supported only for a change of metal. On TiN and TiC, Ag, Cu, Co and Sn came out 0.5 to 1.2 J/m² too high. Pairs that reacted in the laboratory or were disputed were left out, though some are allowed here, such as Co on TiC. The angle was not scored, and the height is unchecked. Those six are all on the rock salt structure. Two that were found later, Cu on Mo₂C and Ag on Ti₂SnC, were missed by 0.1 and 0.2 J/m². The second was calculated to wet fully, so its value is just twice silver's surface energy. The other structures are unchecked, as are films of Sb, Bi and compounds.", "properties": {"work of adhesion": {"bar": "missed, with an error in a change of 1.30 J/m² where at most 0.45 was allowed, on 4 independent changes where 8 were needed", "least_change_taken_as_resolved": "1.5 J/m²"}}}, "warnings": ["The film is perfectly ordered, and none of its elements is let gather at a face. Its contact angle is only formal."], "work_of_adhesion_J_per_m2": 3.41, "work_to_part_J_per_m2": 3.41, "work_to_part_before_sides_relax_J_per_m2": 3.72, "work_to_part_by_PET_MAD_J_per_m2": 2.86, "contact_angle_degrees": 42, "metal_surface_energy_J_per_m2": 1.95, "ceramic_surface_energy_mean_of_both_faces_J_per_m2": 2.3, "first_layer_above_highest_ceramic_atom_angstrom": 2.22, "first_layer_to_nearest_ceramic_atom": {"Cu–Mo": {"least_angstrom": 2.52, "mean_angstrom": 2.67}, "Cu–N": {"least_angstrom": 2.32, "mean_angstrom": 2.64}, "Pd–Mo": {"least_angstrom": 2.57, "mean_angstrom": 2.67}, "Pd–N": {"least_angstrom": 3.16, "mean_angstrom": 3.28}}, "in_the_top_angstrom_of_a_cell_of_the_bare_face": "1 N and 2 Mo", "area_angstrom2": 36.1, "film_principal_strains": [0.0127, -0.0452], "angle_as_laid_between_film_shortest_in_plane_bond_and_face_shortest_repeat_degrees": 33.7, "k_mesh": [6, 3, 1], "crystals": ["Mo₂N is indexed in I41/amd, with a = 4.248 Å, c = 7.903 Å, as DFT relaxed it. It started from the Crystallography Open Database's entry 1541975, which PET-MAD relaxed first.", "CuPd is indexed in Pm-3m, with a = 2.966 Å, as DFT relaxed it. It started from the Crystallography Open Database's entry 9008813, which PET-MAD relaxed first."], "structure_relaxed_by_PET_MAD": {"cell_angstrom": [[4.248, 0.0, 0.0], [0.0, 8.495, 0.0], [0.0, 0.0, 29.961]], "elements": ["Mo", "Mo", "N", "N", "Mo", "Mo", "Mo", "Mo", "N", "N", "Mo", "Mo", "Mo", "Mo", "N", "N", "Mo", "Mo", "Mo", "Mo", "N", "N", "Mo", "Mo", "Mo", "Mo", "N", "N", "Mo", "Mo", "Mo", "Mo", "N", "N", "Mo", "Mo", "Pd", "Pd", "Pd", "Cu", "Cu", "Cu", "Pd", "Pd", "Pd", "Cu", "Cu", "Cu", "Pd", "Pd", "Pd", "Cu", "Cu", "Cu", "Pd", "Pd", "Pd", "Cu", "Cu", "Cu"], "positions_angstrom": [[0.012, 0.001, 5.77], [0.012, 4.249, 5.77], [4.247, 2.123, 5.5], [4.247, 6.371, 5.5], [2.124, 2.125, 5.861], [2.124, 6.373, 5.861], [2.127, 8.494, 7.546], [2.127, 4.246, 7.546], [4.247, 8.495, 7.765], [4.247, 4.247, 7.765], [4.241, 2.124, 7.66], [4.241, 6.371, 7.66], [2.124, 2.124, 9.612], [2.124, 6.372, 9.612], [2.124, 0.0, 9.722], [2.124, 4.248, 9.722], [0.0, 0.0, 9.832], [0.0, 4.248, 9.832], [0.003, 2.126, 11.496], [0.002, 6.372, 11.495], [2.121, 2.132, 11.709], [2.121, 6.38, 11.696], [2.128, 0.012, 11.777], [2.128, 4.252, 11.777], [4.23, 0.023, 13.736], [4.23, 4.246, 13.733], [-0.004, 2.134, 13.572], [-0.006, 6.383, 13.566], [2.136, 2.128, 13.855], [2.13, 6.378, 13.816], [2.11, 8.459, 15.614], [2.112, 4.312, 15.61], [-0.025, -0.006, 15.81], [-0.022, 4.254, 15.802], [4.324, 2.12, 15.659], [4.295, 6.372, 15.633], [2.106, 0.8, 18.056], [2.104, 3.48, 18.055], [2.112, 6.384, 17.691], [-0.038, 2.141, 18.247], [-0.022, 4.925, 18.006], [-0.021, 7.848, 18.002], [0.371, 0.687, 20.265], [0.371, 3.597, 20.265], [0.379, 6.39, 20.145], [2.505, 2.142, 20.248], [2.506, 5.022, 20.097], [2.506, 7.758, 20.097], [2.44, 0.727, 22.363], [2.44, 3.559, 22.363], [2.44, 6.39, 22.363], [0.316, 2.143, 22.363], [0.316, 4.974, 22.363], [0.316, 7.806, 22.363], [0.316, 0.727, 24.461], [0.316, 3.559, 24.461], [0.316, 6.39, 24.461], [2.44, 2.143, 24.461], [2.44, 4.974, 24.461], [2.44, 7.806, 24.461]]}, "structure_relaxed_by_DFT": {"cell_angstrom": [[4.248, 0.0, 0.0], [0.0, 8.495, 0.0], [0.0, 0.0, 29.961]], "elements": ["Mo", "Mo", "N", "N", "Mo", "Mo", "Mo", "Mo", "N", "N", "Mo", "Mo", "Mo", "Mo", "N", "N", "Mo", "Mo", "Mo", "Mo", "N", "N", "Mo", "Mo", "Mo", "Mo", "N", "N", "Mo", "Mo", "Mo", "Mo", "N", "N", "Mo", "Mo", "Pd", "Pd", "Pd", "Cu", "Cu", "Cu", "Pd", "Pd", "Pd", "Cu", "Cu", "Cu", "Pd", "Pd", "Pd", "Cu", "Cu", "Cu", "Pd", "Pd", "Pd", "Cu", "Cu", "Cu"], "positions_angstrom": [[0.012, 0.001, 5.77], [0.012, 4.249, 5.77], [4.247, 2.123, 5.5], [4.247, 6.371, 5.5], [2.124, 2.125, 5.861], [2.124, 6.373, 5.861], [2.127, 8.494, 7.546], [2.127, 4.246, 7.546], [4.247, 8.495, 7.765], [4.247, 4.247, 7.765], [4.241, 2.124, 7.66], [4.241, 6.371, 7.66], [2.124, 2.124, 9.612], [2.124, 6.372, 9.612], [2.124, 0.0, 9.722], [2.124, 4.248, 9.722], [0.0, 0.0, 9.832], [0.0, 4.248, 9.832], [0.001, 2.121, 11.48], [0.0, 6.368, 11.498], [2.123, 2.12, 11.721], [2.123, 6.368, 11.71], [2.111, 0.002, 11.788], [2.11, 4.241, 11.788], [4.249, 0.014, 13.66], [4.25, 4.231, 13.651], [0.006, 2.122, 13.551], [0.005, 6.37, 13.579], [2.137, 2.126, 13.857], [2.132, 6.371, 13.829], [2.117, 8.448, 15.567], [2.118, 4.295, 15.563], [-0.014, -0.001, 15.742], [-0.012, 4.246, 15.727], [4.294, 2.119, 15.656], [4.272, 6.373, 15.65], [2.048, 0.798, 17.996], [2.048, 3.498, 18.005], [2.067, 6.388, 17.65], [-0.102, 2.149, 18.173], [-0.074, 4.938, 17.986], [-0.073, 7.847, 17.974], [0.283, 0.693, 20.187], [0.282, 3.596, 20.191], [0.298, 6.395, 20.092], [2.411, 2.143, 20.174], [2.415, 5.028, 20.035], [2.415, 7.76, 20.029], [2.439, 0.729, 22.28], [2.439, 3.561, 22.28], [2.439, 6.392, 22.28], [0.315, 2.145, 22.28], [0.315, 4.976, 22.28], [0.315, 7.808, 22.28], [0.315, 0.729, 24.377], [0.315, 3.561, 24.377], [0.315, 6.392, 24.377], [2.439, 2.145, 24.377], [2.439, 4.976, 24.377], [2.439, 7.808, 24.377]]}, "run_times": ["search of a film's placings with PET-MAD (60 atoms): 46 s on 16 vCPUs (AMD EPYC).", "r²SCAN+rVV10 relaxation of a slab, 5 runs (24 to 60 atoms): 21 to 237 s each on 16 vCPUs (AMD EPYC, Intel Xeon)."]}